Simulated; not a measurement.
{"title": "Co-reactant's ligand exchange, on α-cristobalite SiO₂(101) with 4.9 single silanols per nm²: first V(NMe₂)₄ binds at O–H and loses NMe₂ as HNMe₂; and in this step NH₃ replaces the grafted group's NMe₂ with NH₂, releasing HNMe₂", "sort": "co-reactant's ligand exchange", "process": "Steps of this sort occur in a co-reactant's half-cycle of atomic layer deposition. These molecules and this surface are one of many combinations that were calculated for comparison, and need not be a working process.", "equation": "O–V(NMe₂)₃* + NH₃ → O–V(NH₂)(NMe₂)₂* + HNMe₂", "notation": "A star marks what is bound to the surface. The atoms before a grafted atom count the surface's hydrogens that its ligands have taken, and it may be bonded to more. NMe₂ is dimethylamido.", "surface": "α-cristobalite SiO₂(101) with 4.9 single silanols per nm², carrying the product of O–H* + V(NMe₂)₄ → O–V(NMe₂)₃* + HNMe₂. As first prepared, its V atom was bonded to one O of the face's own", "molecules": ["V(NMe₂)₄, tetrakis(dimethylamido)vanadium", "NH₃, ammonia", "HNMe₂, dimethylamine"], "series": [{"series": "on α-cristobalite SiO₂(101) with 4.9 single silanols per nm²: first M(NMe₂)₄ binds at O–H and loses NMe₂ as HNMe₂; and in this step NH₃ replaces the grafted group's NMe₂ with NH₂, releasing HNMe₂", "what_changes": "the central atom M", "here": "V"}, {"series": "on α-cristobalite SiO₂(101) with 4.9 single silanols per nm²: first VL₄ binds at O–H and loses L as HL; and in this step NH₃ replaces the grafted group's L with NH₂, releasing HL", "what_changes": "the ligand L", "here": "NMe₂"}, {"series": "on α-cristobalite SiO₂(101) with 4.9 single silanols per nm²: first V(NMe₂)₄ binds at O–H and loses NMe₂ as HNMe₂; and in this step HY replaces the grafted group's NMe₂ with Y, releasing HNMe₂", "what_changes": "the molecule HY", "here": "NH₃"}], "method": {"slab": "The slab was cut from the bulk crystal, with two sheets of tetrahedra. Its lowest layers are held at the bulk's places, and their cut bonds are capped with H. Its top was annealed with the learned potential PET-MAD-S 1.6, and r²SCAN+rVV10 then chose among several forms. The cell has r²SCAN+rVV10's own lattice constants. For this record DFT relaxed all but the 40 held atoms of the slab's 139 (VSi₃₂C₆H₃₃N₃O₆₄), in a periodic cell of 12.86 by 12.86 Å at 99° (1.63 nm²) that is 25 Å high.", "dft": "Plane-wave PAW DFT in our DFT code, with a cutoff of 540 eV (around which the plane waves fade out), the Γ point alone, Gaussian smearing of 0.01 eV and a dipole correction. Each gas is one molecule in a box, at the same cutoff. Structures were converged on r²SCAN+rVV10's own forces, to 0.03 eV/Å unless a doubt says otherwise, by our optimiser, in which a learned potential only chooses the next point. Each energy is then a single point with a search for lower electronic states, magnetic ones included. The values in HSE06-D3(BJ), rev-vdW-DF2, RPBE and ωB97M-V are such single points on r²SCAN+rVV10's structures, and not those methods' own minima or saddles. RPBE has no dispersion term, so can put a state that dispersion binds, as it does a large adsorbed molecule, far too high.", "search": "Paths were searched with the potential PET-MAD (PET-MAD-S 1.6, learned from r²SCAN without spin), with D3(BJ) added. From 8 choices of reacting atoms it relaxed 321 poses with the bonds half made, tried to climb from 47 of them to saddles, and drove the bonds from 30 other starts, and found 37 paths, repeats included. The choices were of these sorts: at the grafted V, with the molecule's hydrogen going straight to the NMe₂; at the grafted V, with the molecule's proton passed on by an OH bonded to one Si. A second learned potential made 145 further searches for saddles and relaxed 200 poses of the adsorbed gas. 4 of the lowest paths were then tried in DFT. A path, or another reaction altogether, may exist.", "zero_point_terms": "They are harmonic, from the vibrations of 17 atoms at and around the reacting bonds, with all the others held. Each is for r²SCAN+rVV10's own states, and needn't suit a method whose value is between others.", "warnings": "The optimiser's points go through the program's interface for dynamics, which can warn of a trajectory's energy whenever the search jumps to an unrelated structure. A real change of electronic state at a given structure shows against its single point, and is then listed as a doubt."}, "known_errors": ["This sort of step missed our check against measurements. Against 4 measured apparent activation energies, of silanes with silica's OH and of water with Al–CH₃, with zero-point terms added, r²SCAN+rVV10 was off by 0.27 eV on average (31% of their mean size), and too low in 2. On the same structures the error was 0.26 eV (30%) in HSE06-D3(BJ), 0.28 eV (33%) in rev-vdW-DF2, 0.48 eV (56%) in RPBE. Of 5 differences over 0.3 eV between those cases, r²SCAN+rVV10 had the right sign in 3, and was off by 0.45 eV (55%) on average. One reference was measured in supercritical CO₂, and one is our slope through two measured rates. No barrier of a metal precursor, or on a nitride, was checked. As a rough test of energies, one molecule's ligand exchanges in r²SCAN+rVV10 released this share of a whole cycle's measured heat, which includes the film's condensation: 72% for Al₂O₃.", "In 97 random steps of this kind, searched with one potential, a second search with twice the tries found a path more than 0.1 eV lower, or one with no barrier, in 16, where barriers averaged 0.9 eV. Three slower ones hadn't ended, and neither search can find a mechanism that wasn't among its routes.", "On our structures, mostly of non-metals, VASP's single points repeated 133 of r²SCAN+rVV10's barriers to 0.008 eV on average (1% of their mean size), and 159 reaction energies to 0.012 eV (1%). A finer k-mesh moved such values by under 0.01 eV on average (under 1%), and by 0.17 eV at most.", "Energies are electronic ones, extrapolated to no smearing, with no zero-point, thermal or entropy terms and no spin–orbit coupling. They hold for this slab and coverage, and the slab's size wasn't varied for this case."], "doubts": ["Some of these results are doubtful; see the notes after them."], "reacting_bonds": {"where_the_product's_search_began": "at the grafted V, with the molecule's hydrogen going straight to the NMe₂", "bonds_to_form": ["H141–N123", "V112–N140"], "bonds_to_break": ["N140–H141"], "bonds_free_to_break_or_stay": ["V112–N123"]}, "outcome": "No path for this step was found, so the barrier is unknown. One search ended thus: “The search hadn't ended after 540 DFT calculations.” The surface after the step is the product that the potential put first, relaxed by DFT. The lowest product found is another.", "values": [{"quantity": "barrier", "definition": "No path was found.", "eV": null}, {"quantity": "adsorption energy", "definition": "The energy of the adsorbed complex less that of the reactants apart. It's negative where the gas binds, before it reacts. Only places near the reacting sites were searched.", "eV": {"r²SCAN+rVV10": -0.64, "HSE06-D3(BJ)": -0.63, "rev-vdW-DF2": -0.6, "RPBE": -0.24, "ωB97M-V": -0.6}, "agreement": "The slab's 4 methods with dispersion agree on the sign, and span 0.04 eV, or 6% of r²SCAN+rVV10's value. RPBE, without dispersion, has the same sign as r²SCAN+rVV10.", "zero_point_term_to_add_eV": {"r²SCAN+rVV10": 0.1}}, {"quantity": "reaction energy", "definition": "The energy of the products apart less that of the reactants apart. It's negative where the step releases energy.", "eV": {"r²SCAN+rVV10": 0.35, "HSE06-D3(BJ)": 0.32, "rev-vdW-DF2": 0.33, "RPBE": 0.04, "ωB97M-V": 0.33}, "agreement": "The slab's 4 methods with dispersion agree on the sign, and span 0.03 eV, or 9% of r²SCAN+rVV10's value. RPBE, without dispersion, has the same sign as r²SCAN+rVV10.", "zero_point_term_to_add_eV": {"r²SCAN+rVV10": 0.05}}, {"quantity": "reaction energy to the lowest product found", "definition": "The same equation's energy, to the lowest product of a separate search over sites and conformers, which a learned potential proposed and DFT relaxed. No path to that product was calculated. This case's series take this value. Its route or site, before it relaxed: at the grafted V, with the molecule's proton passed on by an OH bonded to one Si. In it O105 is bonded to H141 and Si82; V112 is bonded to O98, N132, N123 and N140; N140 is bonded to H143, H142 and V112; H141 is bonded to O105.", "eV": {"r²SCAN+rVV10": 0.08, "HSE06-D3(BJ)": 0.03, "rev-vdW-DF2": 0.06, "RPBE": -0.35, "ωB97M-V": 0.07}, "agreement": "The slab's 4 methods with dispersion agree on the sign, and span 0.05 eV. RPBE, without dispersion, has the opposite sign to r²SCAN+rVV10."}], "states": {"about": "All of these are r²SCAN+rVV10's, unless a key names another method. An atom's number is its place in the cell, and a bonded neighbour is any atom within about 1.3 times the sum of the covalent radii, which at a saddle can be a mere contact. Energies count from the surface before the step, with any arriving gas far away. Stiff vibrations are the harmonic ones above 1300 cm⁻¹, of the atoms around the reacting bonds alone. Atoms' moments are Hirshfeld's. A slab's gap and edges are those of the whole thin slab at its k-points, surface states and underside included, so they aren't the material's own. Where a molecule has no bound empty level, its LUMO is a state of its box. The dipole is the whole cell's, and is positive where its positive end is on top.", "in_order": [{"state": "the surface before the step", "is": "a minimum", "lengths_Å": {"V112–N123": 1.86}, "bonded_neighbours_Å": {"V112": "O98 1.84, N114 1.84, N132 1.86, N123 1.86", "N123": "C124 1.45, C122 1.46, V112 1.86"}, "bader_charges_e": {"V112": 1.95, "N123": -1.18}, "moments_muB": {"cell": 1.0, "V112": 1.02}, "gap_eV": {"r²SCAN+rVV10": 2.03, "HSE06-D3(BJ)": 3.76}, "band_edges_from_the_vacuum_eV": {"r²SCAN+rVV10": {"highest_filled": -4.36, "lowest_empty": -2.33}, "HSE06-D3(BJ)": {"highest_filled": -5.67, "lowest_empty": -1.91}}, "dipole_e_Å": 0.62}, {"state": "the arriving gas", "is": "a molecule of NH₃", "lengths_Å": {"N140–H141": 1.01}, "stiff_vibrations_per_cm": [1670, 1671, 3475, 3592, 3594], "bonded_neighbours_Å": {"N140": "H143 1.01, H141 1.01, H142 1.01", "H141": "N140 1.01"}, "bader_charges_e": {"N140": -1.05, "H141": 0.35}, "homo_lumo_gap_eV": {"r²SCAN+rVV10": 6.23, "HSE06-D3(BJ)": 6.76}}, {"state": "the adsorbed complex", "is": "a minimum off the path, the lowest that was found with the gas whole, which may lie at another site", "energy_eV": -0.64, "lengths_Å": {"N140–H141": 1.01, "N140–H103": 1.74, "H143–N114": 2.32}, "bonded_neighbours_Å": {"H103": "O100 1.00", "N114": "C115 1.45, C113 1.46, V112 1.87", "N140": "H141 1.01, H142 1.02, H143 1.02", "H141": "N140 1.01", "H143": "N140 1.02"}, "bader_charges_e": {"H103": 0.64, "N114": -1.17, "N140": -1.1, "H141": 0.37, "H143": 0.4, "sum over the atoms from the gas": 0.06}, "moments_muB": {"cell": 1.0, "V112": 1.03}, "gap_eV": {"r²SCAN+rVV10": 2.03, "HSE06-D3(BJ)": 3.88}, "dipole_e_Å": 0.74}, {"state": "the surface after the step", "is": "a minimum", "lengths_Å": {"V112–N140": 1.89}, "stiff_vibrations_per_cm": [1546, 3470, 3563], "bonded_neighbours_Å": {"V112": "N114 1.82, N132 1.83, N140 1.89, O98 1.87, C131 2.65", "N140": "H142 1.01, H143 1.02, V112 1.89"}, "bader_charges_e": {"V112": 1.96, "N140": -1.26}, "moments_muB": {"cell": 1.0, "V112": 1.0}, "gap_eV": {"r²SCAN+rVV10": 1.5, "HSE06-D3(BJ)": 3.27}, "band_edges_from_the_vacuum_eV": {"r²SCAN+rVV10": {"highest_filled": -4.1, "lowest_empty": -2.6}, "HSE06-D3(BJ)": {"highest_filled": -5.39, "lowest_empty": -2.12}}, "dipole_e_Å": 0.53}, {"state": "the leaving gas", "is": "a molecule of C₂H₇N", "lengths_Å": {"H141–N123": 1.01}, "bonded_neighbours_Å": {"N123": "H141 1.01, C124 1.45, C122 1.45", "H141": "N123 1.01"}, "bader_charges_e": {"N123": -1.03, "H141": 0.34}, "homo_lumo_gap_eV": {"r²SCAN+rVV10": 5.15, "HSE06-D3(BJ)": 5.61}}]}, "structures": {"about": "Positions in Å of the reacting groups and the atoms that hold them, with the vacuum along +z. The slab is periodic in its plane, so two bonded atoms may be printed a cell apart. The minima and saddles are r²SCAN+rVV10's.", "the surface before the step": "O98 1.25 11.37 13.77; V112 1.52 11.27 15.59; N114 0.07 10.58 16.48; C122 2.60 8.75 15.71; N123 2.96 10.14 15.97; C124 3.97 10.25 17.00; H125 2.26 8.25 16.62; H126 1.80 8.68 14.96; H127 3.46 8.20 15.30; H128 3.64 9.78 17.94; H129 4.20 11.30 17.20; H130 4.89 9.75 16.69; C131 3.08 13.61 16.37; N132 1.77 12.96 16.31", "the surface after the step": "O98 1.32 11.36 13.84; V112 1.58 10.59 15.52; N114 0.58 9.08 15.66; C131 1.77 12.82 16.93; N132 1.00 11.59 16.94; N140 3.37 10.00 15.73; H142 3.99 10.40 16.42; H143 3.70 9.06 15.50"}, "notes_on_the_results": {"doubts": ["The path was built on another form of the surface, to which the potential relaxed it. In DFT that lies 0.26 eV above the prepared one, whose place it takes as the reference.", "The search met a form of the surface 0.21 eV below the one that it began from, and energies count from the lower. A state that doesn't share that form may be too high by about as much.", "One of the potential's lowest adsorbed complexes reacted as DFT relaxed it, by this step or another, so there may be a way with no barrier, or a deeper well before the saddle."]}, "run_times": ["search for the lowest product with the learned potential PET-MAD and D3(BJ), 2 runs (143 to 149 atoms): 901 to 1,252 s each on 16 vCPUs (AMD EPYC).", "first guesses at the step's saddles with the learned potential PET-MAD and D3(BJ), 3 runs (143 to 149 atoms): 675 to 1,138 s each on 16 vCPUs (AMD EPYC).", "relaxations with a learned potential, and not DFT, 4 runs (133 to 143 atoms): 26 to 61 s each on one shared H100.", "checks of the proposed structures with the learned potential PET-MAD and D3(BJ), 4 runs (143 to 149 atoms): 156 to 762 s each on 8 vCPUs (AMD EPYC).", "r²SCAN+rVV10 relaxation in our DFT code, with the learned potential PET-MAD choosing the steps, 21 runs (112 to 143 atoms): 32 to 1,033 s each on 16 vCPUs (AMD EPYC, Intel Xeon).", "r²SCAN+rVV10 single point in our DFT code, with a search for lower electronic states, 21 runs (112 to 143 atoms): 43 to 425 s each on 16 vCPUs (AMD EPYC, AMD EPYC 9755, Intel Xeon, Intel Xeon 6975P-C, Intel Xeon Platinum 8259CL).", "r²SCAN+rVV10 relaxation of a molecule in our DFT code, with the learned potential PET-MAD choosing the steps (37 atoms): 138 s on 16 vCPUs (AMD EPYC).", "r²SCAN+rVV10 single point of a molecule in our DFT code, with a search for lower electronic states (37 atoms): 164 s on 16 vCPUs (Intel Xeon).", "search for the step's paths with the learned potential PET-MAD and D3(BJ), 2 runs (143 atoms): 10,504 to 11,605 s each on 16 vCPUs (AMD EPYC).", "searches for saddles and their ends with a learned potential, and not DFT, 6 runs (143 atoms): 16 to 340 s each on one shared H100.", "turning groups about their bonds, with no energies, 2 runs: 2 to 3 s each on 4 vCPUs (AMD EPYC, Intel Xeon).", "r²SCAN+rVV10 relaxation of a molecule in our DFT code, with the learned potential PET-MAD choosing the steps, 3 runs (4 to 10 atoms): 14 to 46 s each on 8 vCPUs (AMD EPYC, Intel Xeon).", "r²SCAN+rVV10 single point of a molecule in our DFT code, with a search for lower electronic states, 3 runs (4 to 10 atoms): 18 to 42 s each on 8 vCPUs (AMD EPYC, Intel Xeon).", "r²SCAN+rVV10 search for saddles and their ends in our DFT code, with the learned potential PET-MAD choosing the steps, 2 runs (143 atoms): 27,540 to 32,551 s each on 16 vCPUs (Intel Xeon).", "rev-vdW-DF2 single point in our DFT code, with a search for lower electronic states, 6 runs (133 to 143 atoms): 111 to 235 s each on 16 vCPUs (Intel Xeon, Intel Xeon 6975P-C).", "RPBE single point in our DFT code, with a search for lower electronic states, 6 runs (133 to 143 atoms): 51 to 153 s each on 16 vCPUs (AMD EPYC, Intel Xeon, Intel Xeon 6975P-C).", "HSE06-D3(BJ) single point in our DFT code, with a search for lower electronic states, 6 runs (133 to 143 atoms): 17 to 35 s each on one H100.", "ωB97M-V single point in our DFT code, with a search for lower electronic states, 6 runs (133 to 143 atoms): 41 to 46 s each on one H100.", "rev-vdW-DF2 single point of a molecule in our DFT code, with a search for lower electronic states, 2 runs (4 to 10 atoms): 10 to 17 s each on 8 vCPUs (AMD EPYC).", "RPBE single point of a molecule in our DFT code, with a search for lower electronic states, 2 runs (4 to 10 atoms): 6 to 11 s each on 8 vCPUs (AMD EPYC).", "HSE06-D3(BJ) single point of a molecule in our DFT code, with a search for lower electronic states, 2 runs (4 to 10 atoms): 11 to 21 s each on 8 vCPUs (AMD EPYC).", "ωB97M-V single point of a molecule in our DFT code, with a search for lower electronic states, 2 runs (4 to 10 atoms): 31 to 52 s each on 8 vCPUs (AMD EPYC).", "r²SCAN+rVV10 force constants by finite differences in our DFT code, 5 runs (133 to 143 atoms): 1,061 to 3,207 s each on 16 vCPUs (AMD EPYC, Intel Xeon, Intel Xeon 6975P-C, Intel Xeon Platinum 8488C).", "r²SCAN+rVV10 force constants by finite differences in our DFT code, 2 runs (4 to 10 atoms): 44 to 159 s each on 8 vCPUs (AMD EPYC)."]}